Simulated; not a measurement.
{"property": "core-level binding energies and their shifts (XPS)", "surface": "amorphous HfO₂ with 6.7 OH per nm²", "species": "Si2Cl6 (hexachlorodisilane), after a reaction on the surface. It is split into Cl5Si2 (bonded to the surface's O) and Cl (with no bond to the surface). Within the adsorbate 1 Si–Cl bond opened. Within the slab 1 O–H bond opened and 1 O–H bond formed.", "structure_from": "r²SCAN+rVV10 in our DFT code relaxed it, after a search with a learned potential. That search was for the whole adsorbate and met this product on the way, so other products may lie lower, and the barrier to it wasn't calculated. In that functional it lies at -2.25 eV from the clean slab and the free adsorbate.", "series": ["Core levels of the products of the adsorption of Si2Cl6 on hydroxylated amorphous oxides, changing the oxide", "Core levels of the products of the adsorption of Si2Cl6 on hydroxylated HfO₂, changing its form and face"], "slab": "The slab was cut from a glass that the learned potential PET-MAD-S 1.6 quenched from the melt, and that r²SCAN+rVV10 relaxed to zero stress. Its lower part is held, and carries three split water molecules. That potential placed the water, and annealed the slab, and r²SCAN+rVV10 then chose among several forms. Here its cell has 63 O, 28 Hf, 14 H, 2 Si and 6 Cl in all, on 1.19 nm², which makes 0.84 of the added species per nm². This is one patch of 1.2 nm² of one glass, whose sites differ from each other and from other patches'.", "definition": "A binding energy is the energy that takes one electron out of that atom's core shell, with the other electrons relaxed and the nuclei held, as in the main line of an X-ray photoelectron spectrum (XPS). It counts from the clean face's vacuum level, with the substrate's own lines held where they are on the clean face, as spectra are aligned in practice. A measured spectrum counts from the sample's Fermi level, and so lies several eV lower, so it's the distances between the lines here, the substrate's included, that compare with one. A shift is this line less the other, so that a positive one is a higher binding energy. Its initial-state part is the change in the depth of the shell's Kohn–Sham level without a hole, and its final-state part is the rest, which is negative where the hole is better screened. Satellites, multiplets and vibrations are left out.", "method": "Plane-wave PAW DFT in VASP 6.6.1, in r²SCAN, HSE06 and PBEsol, all on that one structure, with a cutoff of 450 eV, real-space projectors, Gaussian smearing of 0.05 eV, the Γ point, and the Coulomb kernel cut off across the vacuum. The PAW files are O, Hf_sv_GW, H, Si_GW and Cl_GW. Each energy is the difference of two self-consistent total energies, with and without the hole (ΔSCF). The hole is spherical and has no spin, and the rest of the core is frozen. The runs have no spin. The electron leaves the slab. Our own classical correction turns the thin slab, with a hole in every cell, into a thick solid with one hole. It treats the hole as a charge in a layered dielectric (after Komsa and Pasquarello, Phys. Rev. Lett. 110, 095505, 2013), whose permittivity is the slab's own answer to a field in r²SCAN. With a hole the bands' fillings are held, with few or no empty bands, so VASP's warnings of too few bands and of their order are expected. The energy is minimised until a step gains under 3 meV, or for at most 16 steps (twice, if those still gain over 30), in PBEsol from the ground state's orbitals, and then in each other functional from the last one's. That aims at the state which grows out of the ground state, though where the hole pulls an empty level down, electrons can drift into it. Charges are Bader's, from critic2, and count the hole's own. They're only a rough guide to a shift, since a hole makes its atom's basin swell, and the border between two atoms of one element moves easily. So a species' gain of Bader electrons overstates what the hole draws from the slab, most of all where its atom is bonded to the surface. A bond here is a distance within about 0.4 Å of the sum of two covalent radii.", "scale": "The calculation gives only differences, so each functional is made to match one measured line of each element, which no shift depends on: Si 2p3/2 at 107.1 eV in SiH4 gas (our estimate from the 107.3 eV that Ozaki et al., 2016 give for Si 2p, which we take for the doublet's centre); Cl 2p3/2 at 207.39 eV in HCl gas (as given by Beach, 1985); O 1s at 539.9 eV in H2O gas (as given by Ozaki et al., 2016); Hf 4f7/2 at 14.2 eV from the Fermi level in hafnium (as given by the X-Ray Data Booklet), with HSE06 made to match r²SCAN on HfCl4 gas instead. ", "known_errors": "Our lab check was on OH, water and small molecules on oxides, half of them on TiO₂. r²SCAN missed 14 measured shifts between two lines of one element in one sample by 0.30 eV on average, or 11% of their mean size (HSE06 by 0.31 eV and PBEsol by 0.29 eV), and by 1.1 at most, and had the right sign in 14 of the 14 of 0.2 eV or more. It missed 4 distances between lines of unlike elements by 0.34 eV on average, or 0.16% (HSE06 by 0.26 eV and PBEsol by 0.53 eV), and by 0.5 at most. That met our own marks. It had no case like this one, with such a species on this sort of substrate, so these values' errors may be larger. The scale of Hf is set in a metallic crystal, and carries over to other materials less well. On such scales r²SCAN's binding energies of gases were off from measurements by -0.1 to +0.1 eV for Sn, -1.2 to -0.3 eV for Ti, -1.1 to -0.3 eV for Cr, +0.3 to +0.4 eV for Fe and +0.2 to +0.9 eV for Co (at most 0.3%), and no other element was tested. A distance between such a line and another element's has that error too, and shifts between like compounds should be surer. On the molecules by which we chose the PAW files, r²SCAN's shifts differed on average from those of all-electron PySCF, whose whole core relaxes, by 0.18 eV for Si (7%; 6 molecules; 0.11 eV in the final-state part alone), 0.09 eV for Cl (3%; 7 molecules; 0.03 eV in the final-state part alone), 0.03 eV for O (2%; 8 molecules; 0.05 eV in the final-state part alone) and 0.04 eV for Hf (2%; 3 molecules; 0.25 eV in the final-state part alone). In tests on a few insulators and semiconductors, a line moved by 0.03 eV on average and 0.16 at most with the holes twice as far apart, at the same coverage (21 holes, in PBEsol); by 0.03 eV on average and 0.10 at most with a thicker slab (9 holes, in PBEsol); by 0.01 eV on average and 0.08 at most with a finer k-mesh (15 holes, in PBEsol); by 0.03 eV on average and 0.13 at most with a cutoff of 600 eV and exact projectors (9 holes, in r²SCAN). Between our thin slabs of one compound, the distance of the substrate's own lines from each other varies by up to about 0.4 eV (0.7 in SrTiO₃). No shift of a surface species from a free molecule was checked against measurements, and such a one also has the error of the face's vacuum level. The lines are for this coverage, and include the field of the species in the other cells. In three PBEsol tests outside metals, a quarter of the coverage moved a line by 0.14 to 0.37 eV, or 14 to 27% of the species' change to the vacuum level. A line also depends on its structure: bonds 0.02 Å shorter moved one molecule's Hf 4f by 0.22 eV.", "substrate": {"about": "Its own lines are of a hole on one atom near the clean slab's middle, which is only 6 Å under its outermost atoms, moved by their initial-state shifts to the mean of that element's atoms there.", "binding_energy_eV": {"Hf 4f7/2": {"r²SCAN": 20.53, "HSE06": 20.5, "PBEsol": 20.19}, "O 1s": {"r²SCAN": 534.35, "HSE06": 534.35, "PBEsol": 534.51}}, "standard_deviation_of_those_atoms'_levels_in_r²SCAN_eV": {"Hf": 0.2, "O": 0.3}, "electronic_permittivity_in_the_slab's_middle_in_r²SCAN": 4.4, "change_of_the_vacuum_level_from_the_clean_face's_in_r²SCAN_eV": 0.96}, "lines": [{"line": "Si 2p3/2", "atom": "Si1", "which_is": "Si in Cl5Si2, bonded to 2 Cl and Si, and to O of the surface", "atoms_like_it_with_itself": 1, "bond_lengths_ang": {"Cl": [2.04, 2.05], "Si": [2.36], "surface O": [1.6]}, "height_over_the_clean_face's_outermost_heavy_atom_ang": 0.1, "binding_energy_eV": {"r²SCAN": 106.88, "HSE06": 106.99, "PBEsol": 106.73}, "shifts": [{"from": "free Si2Cl6's Si bonded to 3 Cl and Si", "eV": {"r²SCAN": -2.3, "HSE06": -2.3, "PBEsol": -2.32}, "initial-state_part_in_r²SCAN_eV": -1.41, "final-state_part_in_r²SCAN_eV": -0.89}], "in_r²SCAN": {"bader_charge_without_and_with_the_hole_e": [2.45, 1.71], "species'_gain_of_bader_electrons_with_the_hole": 0.27, "correction_for_the_hole's_images_already_included_eV": 2.95}}, {"line": "Cl 2p3/2", "atom": "Cl2", "which_is": "Cl in Cl5Si2, bonded to Si", "atoms_like_it_with_itself": 5, "bond_lengths_ang": {"Si": [2.04]}, "height_over_the_clean_face's_outermost_heavy_atom_ang": 2.4, "binding_energy_eV": {"r²SCAN": 204.75, "HSE06": 204.76, "PBEsol": 204.67}, "shifts": [{"from": "free Si2Cl6's Cl bonded to Si", "eV": {"r²SCAN": -1.71, "HSE06": -1.7, "PBEsol": -1.75}, "initial-state_part_in_r²SCAN_eV": -0.87, "final-state_part_in_r²SCAN_eV": -0.84}], "in_r²SCAN": {"bader_charge_without_and_with_the_hole_e": [-0.73, 0.03], "species'_gain_of_bader_electrons_with_the_hole": 0.1, "range_of_the_like_atoms'_initial-state_shifts_from_this_one_eV": [-0.34, 0.26], "correction_for_the_hole's_images_already_included_eV": 3.16}}, {"line": "Si 2p3/2", "atom": "Si3", "which_is": "Si in Cl5Si2, bonded to 3 Cl and Si", "atoms_like_it_with_itself": 1, "bond_lengths_ang": {"Cl": [2.04, 2.04, 2.07], "Si": [2.36]}, "height_over_the_clean_face's_outermost_heavy_atom_ang": 0.6, "binding_energy_eV": {"r²SCAN": 107.44, "HSE06": 107.57, "PBEsol": 107.27}, "shifts": [{"from": "free Si2Cl6's Si bonded to 3 Cl and Si", "eV": {"r²SCAN": -1.74, "HSE06": -1.73, "PBEsol": -1.79}, "initial-state_part_in_r²SCAN_eV": -0.8, "final-state_part_in_r²SCAN_eV": -0.94}], "in_r²SCAN": {"bader_charge_without_and_with_the_hole_e": [2.01, 1.35], "species'_gain_of_bader_electrons_with_the_hole": 0.12, "correction_for_the_hole's_images_already_included_eV": 3.0}}, {"line": "Cl 2p3/2", "atom": "Cl4", "which_is": "Cl (which has no bond to the surface)", "atoms_like_it_with_itself": 1, "hydrogen_bonds": ["accepted from O, 2.33 Å from the H", "accepted from O, 2.18 Å from the H", "accepted from O, 1.98 Å from the H", "accepted from O, 2.21 Å from the H"], "height_over_the_clean_face's_outermost_heavy_atom_ang": 0.0, "binding_energy_eV": {"r²SCAN": 201.99, "HSE06": 201.94, "PBEsol": 202.1}, "shifts": [{"from": "free Si2Cl6's Cl bonded to Si", "eV": {"r²SCAN": -4.47, "HSE06": -4.53, "PBEsol": -4.33}, "initial-state_part_in_r²SCAN_eV": -3.32, "final-state_part_in_r²SCAN_eV": -1.15}], "in_r²SCAN": {"bader_charge_without_and_with_the_hole_e": [-0.76, 0.03], "species'_gain_of_bader_electrons_with_the_hole": 0.18, "correction_for_the_hole's_images_already_included_eV": 2.86}}, {"line": "O 1s", "atom": "O5", "which_is": "surface O bonded to Hf, and to Si of the species", "atoms_like_it_with_itself": 1, "bond_lengths_ang": {"Hf": [2.09], "species Si": [1.6]}, "hydrogen_bonds": ["accepted from O, 1.68 Å from the H"], "height_over_the_clean_face's_outermost_heavy_atom_ang": -1.1, "binding_energy_eV": {"r²SCAN": 535.65, "HSE06": 535.63, "PBEsol": 535.71}, "shifts": [{"from": "the substrate's own line", "eV": {"r²SCAN": 1.3, "HSE06": 1.28, "PBEsol": 1.2}, "initial-state_part_in_r²SCAN_eV": 0.73, "final-state_part_in_r²SCAN_eV": 0.57}], "in_r²SCAN": {"bader_charge_without_and_with_the_hole_e": [-1.5, -0.87], "correction_for_the_hole's_images_already_included_eV": 2.8}}, {"line": "O 1s", "atom": "O6", "which_is": "surface O bonded to 2 H and Hf", "atoms_like_it_with_itself": 1, "bond_lengths_ang": {"H": [0.99, 1.0], "Hf": [2.24]}, "hydrogen_bonds": ["donated to O, 1.68 Å from the H", "donated to Cl, 2.21 Å from the H"], "height_over_the_clean_face's_outermost_heavy_atom_ang": -0.1, "binding_energy_eV": {"r²SCAN": 537.79, "HSE06": 537.8, "PBEsol": 537.66}, "shifts": [{"from": "the substrate's own line", "eV": {"r²SCAN": 3.44, "HSE06": 3.45, "PBEsol": 3.15}, "initial-state_part_in_r²SCAN_eV": 1.78, "final-state_part_in_r²SCAN_eV": 1.66}], "in_r²SCAN": {"bader_charge_without_and_with_the_hole_e": [-1.34, -0.85], "correction_for_the_hole's_images_already_included_eV": 2.83}}], "agreement_of_the_functionals": {"shifts_whose_sign_they_agree_on": 6, "shifts_whose_sign_they_disagree_on": 0, "their_mean_span": "0.12 eV, or 5% of the shifts' mean size"}, "clean_face's_top_atoms'_binding_energies_in_r²SCAN_eV": ["O bonded to H and 2 Hf, 2.6 Å deep: 535.39", "O bonded to H and 2 Hf, 1.3 Å deep: 536.52", "O bonded to H and Hf, 1.5 Å deep: 535.20", "O bonded to 3 Hf, 3.4 Å deep: 534.43", "O bonded to 4 Hf, 3.5 Å deep: 533.94", "O bonded to 4 Hf, 3.2 Å deep: 534.44"], "structure": {"about": "In Å, with z along the outward normal. The atoms with lines are numbered, and the rest of the species and the slab's nearest atoms follow.", "cell_ang": [[11.045, 0.0, 0.0], [-0.301, 10.819, 0.0], [0.0, 0.0, 25.0]], "atoms": ["Si1 0.00 0.00 0.00", "Cl2 0.73 -2.72 2.29", "Si3 1.29 -1.90 0.52", "Cl4 -3.93 1.38 -0.10", "O5 -1.02 -0.36 -1.17", "O6 -3.16 -1.61 -0.19", "Cl -0.96 0.49 1.73", "Cl 1.20 1.59 -0.48", "Cl 1.00 -3.37 -0.91", "Cl 3.28 -1.46 0.60", "H -3.54 -0.78 0.17", "H -2.30 -1.26 -0.55", "H -5.03 -0.03 -0.94", "Hf -0.88 -0.64 -3.24", "H -5.16 2.84 -1.16", "Hf -4.25 -2.54 -1.91", "H -2.48 2.75 -1.30", "H -6.69 -3.10 -0.92", "H -2.77 -4.22 -0.25", "O -2.57 -1.79 -2.83", "O -5.40 -0.80 -1.46", "O -3.29 -4.29 -1.06", "O 1.14 -0.45 -2.99", "O -5.28 3.48 -1.89", "O -0.53 1.44 -3.65", "O 1.19 3.26 -3.23", "O -2.21 3.54 -1.82", "O -0.12 -2.51 -3.84", "O 3.45 -2.20 -2.82", "O 3.65 1.36 -2.75", "Hf 1.78 1.35 -3.80", "O -6.02 -3.62 -1.37", "Hf 1.87 -2.12 -4.03", "H -2.66 -2.24 -3.76"]}, "run_times": ["the ground state of a slab in VASP, in PBEsol and then r²SCAN and then HSE06, with its answer to a field (113 atoms): 1,972 s on 16 vCPUs (AMD EPYC).", "a core hole of a slab in VASP, in PBEsol and then r²SCAN and then HSE06, 6 runs (113 atoms): 1,208 to 1,803 s each on 16 vCPUs (AMD EPYC, Intel Xeon)."]}